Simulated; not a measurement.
{"formula": "PtIn6Ge2O9", "space_group": "Fm-3m", "property": "dielectric response", "method": {"name": "r²SCAN perturbation theory, at 0 K", "program": "dft", "known_error": "In our tests against measurements, in r²SCAN, electronic permittivities over 5, in transition metals' compounds, were typically 16% too high (12 crystals), and static ones under 20 in those compounds were 13% off (10, mostly measured at room temperature)."}, "notes": ["The indices and the reflectance, at normal incidence, hold well below the gap and above the vibrations, and the polarisability is by Clausius and Mossotti's relation.", "Tensors have x along a and y in the plane of a and b, and a Born tensor is that of the atom at its site's listed position, with a row for each direction of the field. An element's sites are numbered in the structure's order.", "The listed frequencies are harmonic, at Γ and transverse, with each degenerate set given once. Stability away from Γ wasn't calculated.", "The values leave out spin–orbit coupling.", "The remaining notes are on the crystal's structure and ground state.", "The gap of an oxide of Zn, Cd, In or tetravalent Sn in r²SCAN is often half the real one."], "values": {"static_permittivity": 18.4, "electronic_permittivity": 6.35, "ionic_permittivity": 12.0, "refractive_index": 2.52, "principal_refractive_indices": [2.52, 2.52, 2.52], "birefringence": 0.0, "reflectance_below_the_gap": 0.186, "electronic_polarisability_Å3_per_formula_unit": 39.4, "static_permittivity_tensor": [[18.4, 0, 0], [0, 18.4, 0], [0, 0, 18.4]], "electronic_permittivity_tensor": [[6.35, 0, 0], [0, 6.35, 0], [0, 0, 6.35]], "born_charges_e": [{"site": "Pt", "mean": -2.06}, {"site": "In", "mean": 3.33, "tensor": [[4.02, 0, 0], [0, 2.99, 0], [0, 0, 2.99]]}, {"site": "Ge", "mean": 3.15}, {"site": "O1", "mean": -3.1}, {"site": "O2", "mean": -2.64, "tensor": [[-2.64, 0.07, 0.07], [0.07, -2.64, 0.07], [0.07, 0.07, -2.64]]}], "infrared_active_frequencies_cm-1": [102, 188, 210, 328, 369, 741], "permittivity_that_each_adds": [0.87, 4.0, 2.8, 0.13, 4.03, 0.21], "other_optical_frequencies_cm-1": [75, 106, 134, 142, 220, 229, 238, 286, 349, 395, 403, 717, 754, 772], "highest_polar_longitudinal_frequency_cm-1": 758}, "structure": {"cell": {"a": 10.1}, "sites": [["Pt", "4a", 0, 0, 0], ["In", "24e", 0.2615, 0, 0], ["Ge", "8c", 0.25, 0.25, 0.25], ["O", "4b", 0.5, 0.5, 0.5], ["O", "32f", 0.3504, 0.3504, 0.3504]], "relaxed_in": "r²SCAN", "starting_structure": "a measured one from the Crystallography Open Database"}, "ground_state": {"method": "r²SCAN", "program": "dft", "energy_above_hull_meV_per_atom": 0, "magnetic_order": "none"}, "notes_on_the_results": {"notes": ["Of the 12.0 that the ions add to the mean permittivity, 4.03 comes from the vibration at 369 cm⁻¹ (kinetic energy 70% O and 28% Ge), 4.00 from that at 188 cm⁻¹ (44% In and 42% Pt) and 2.80 from that at 210 cm⁻¹ (47% In, 23% O and 22% Ge). The lowest vibration that adds 0.1 or more is at 102 cm⁻¹ (43% In, 34% Pt and 14% Ge), and adds 0.87. The polar vibrations' mean frequency, weighted by what each adds and taken over inverse squares, is 203 cm⁻¹.", "The lowest optical vibration's kinetic energy is 95% In, and the highest one's 100% O.", "The structure's symmetry forbids piezoelectricity."]}, "run_times": {"this_property": ["r²SCAN DFPT Γ-point phonons, permittivity and Born charges with their ground state (18 atoms, 4×4×4 k-mesh, 8×8×8 k-mesh for the field's response in a reduced basis): 3.5 min on 16 vCPUs (AMD EPYC)."]}}